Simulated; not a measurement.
{"formula": "TaMnGaC", "space_group": "P6_3mc", "property": "optical response and colour of a metal", "method": {"name": "r²SCAN", "program": "dft", "known_error": "In our tests on 21 metals, its reflectance near 633 nm missed the measured one by 4 percentage points in the median, but by 19 to 28 in copper, TiN and AuAl₂, and in an earlier test by 38 in VN."}, "notes": ["The spectrum is that of independent particles, without local fields or spin–orbit coupling. The free electrons' damping isn't calculated, but taken as 0.1 eV. The transitions between bands are smeared by 0.1 eV, and their lifetimes, which would smooth peaks and dips, are left out.", "A reflectance is a flat surface's at normal incidence, and the colour is that of its mirror reflection in daylight. They and ε are means over polarisations. The film is free-standing and has that mean ε, and the sunlight is AM1.5G. The sphere is far smaller than the wavelength, and a value for a range is a mean over photon energy.", "These are the figures of the magnetic order that is given, and can change much with that order. The plasma energy and colour can be far off if the moments are false.", "The lowest plasmon is taken as the first energy at which ε₁ rises through zero with an ε₂ under 2, or under 5 if that zero is sharp. The strongest peak of energy loss can lie far higher. Over 8 eV ε₁ often grazes zero, so the plasmon can be many eV wide, and another zero could have counted. Its energy hasn't been tested against measurement.", "The remaining notes are on the crystal's structure and ground state.", "r²SCAN can give a metal moments that are too large, or that the real one lacks, and can choose the wrong order."], "structure": {"cell": {"a": 3.093, "c": 12.781}, "sites": [["Ta", "2b", "1/3", "2/3", 0], ["Mn", "2b", "1/3", "2/3", 0.324], ["Ga", "2b", "1/3", "2/3", 0.6703], ["C", "2a", 0, 0, 0.4084]], "relaxed_in": "r²SCAN", "starting_structure": "a calculated one from the Open Quantum Materials Database"}, "values": {"unscreened_plasma_energy_of_free_electrons_eV": 2.72, "least_unscreened_plasma_energy_over_polarisations_eV": 1.26, "polarisation_of_plasmon_and_onset": "across c", "lowest_plasmon_eV": 20.42, "interband_onset_eV": null, "reflectance_percent": {"450 nm": 49, "550 nm": 52, "633 nm": 51, "650 nm": 51}, "permittivity_at_633_nm": {"ε1": 6.1, "ε2": 21}, "interband_ε2": {"0.5 eV": 54, "0.75 eV": 46, "1 eV": 28, "1.25 eV": 28, "1.5 eV": 23, "2 eV": 21, "3 eV": 16, "5 eV": 14}, "colour_CIELAB": {"L*": 77, "a*": 0, "b*": 2, "C*": 2}, "sunlight_absorbed_by_an_opaque_piece_percent": 46, "daylight_through_a_10_nm_film_percent": 22, "width_of_hyperbolic_range_eV": 0.0, "absorption_of_a_small_sphere_in_water_um2_per_um3": {"400 to 700 nm": 12, "700 to 1350 nm": 4.7}, "mean_interband_ε2_from_800_to_2500_nm": 35}, "ground_state": {"method": "r²SCAN", "program": "dft", "energy_above_hull_meV_per_atom": 141, "magnetic_order": "antiferromagnetic"}, "notes_on_the_results": {"notes": ["The free electrons' plasma energy is 2.72 eV (3.2 across c and 1.3 along c). The plasmon is given for light polarised across c, where the crystal conducts best. That polarisation's ε₁ first rises through zero at 0.69 eV, but with an ε₂ of 44 that is too damped to count as a plasmon. The lowest zero that is sharp, or has little loss, is the plasmon at 20.42 eV.", "Up to 8 eV, the mean ε₂ of the transitions between bands has a local peak of 55 at 0.6 eV. For light polarised across c, the ε₂ of the transitions between bands is already over 1 at 0.3 eV, the lowest energy that is looked at, so no onset is given. A clear window, in which it stays under 1 just above the plasmon, is looked for only where the plasmon lies under 5 eV.", "At 633 nm, depending on the polarisation, it reflects 53% across c and 46% along c, a contrast of 7 points.", "The absorption of a small sphere of it in water has no strong, clear peak between 0.5 and 5 eV, but rises to 37 μm² per μm³ by 5 eV. The sphere's plasmon needs ε₁ near −3.5 and a small ε₂.", "From 2.94 eV to 3.35 eV, ε₁ is negative for one polarisation and positive for another, and that is the widest of several such stretches. But to count as hyperbolic it has to be larger in size than ε₂ in both, and no such range is 0.05 eV wide. Within that stretch it comes nearest at 3.08 eV, where ε is −1.8 + 16i across c and 4.7 + 12i along c."]}, "run_times": {"this_property": ["r²SCAN single point with independent-particle optics (8 atoms, 1,024 k-points, 100 bands, k·p interpolation between the k-points, spin-polarised): 33 s on 16 vCPUs (AMD EPYC)."]}}